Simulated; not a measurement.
{"formula": "CaLaPt8B2", "space_group": "P6/mmm", "property": "orbital make-up of the electronic states", "method": {"name": "r²SCAN, with Löwdin's projections of the states", "program": "our DFT code", "known_error": "In our tests on 61 crystals, our DFT code and VASP agreed within 0.05 eV on a centre and 1 point on a share nine times in ten, but another choice of orbitals often changes a share by 10 to 60% of itself, and typically moves a centre by 0.1 eV, or by 0.3 for an early metal's d and 0.7 for a metal's p."}, "notes": ["Our DFT code projects the states on free atoms' orbitals, made orthogonal by Löwdin's method, and our own script averages over energy, so counts and shares are approximate.", "A shell's centre is the mean energy of the middle 80% of its filled states, over all its element's atoms, and its marks are the means around their 10% and 90% points. Its count includes its share of the bonds, so a formally empty shell has one too.", "Energies are from the Fermi level, and states are counted down to −12 eV, or −17 for La 5d and B 2p. A shell may have gaps between its marks, so its centre is a mean and needn't be a level. Weight in a distant band can pull a mark far out, and the centre too.", "Densities of states are of both spins, and are converged to about 5%, except beside narrow peaks and in dips. Those at the Fermi level are averaged over about 0.1 eV, so beside a steep edge they take in its tail.", "The rest of the states lies in shells that aren't named, such as most elements' outer s, or in no orbital, as between the atoms. Most metals' empty p shells aren't projected on, so their neighbours' counts and shares take in part of that weight.", "The empty d shell of Ca is projected on for the shares, and not for the counts.", "The d shells of Ca and La are wide enough to take in part of the neighbours' states, so their weight in the filled states and at the Fermi level can be too high.", "The f shell of La is empty in the free atom, so its count is mixed in from other states, and its weight in the filled states and at the Fermi level depends much on the projection.", "These states are calculated without spin–orbit coupling, which would split Pt 5d."], "structure": {"cell": {"a": 5.473, "c": 7.582}, "sites": [["Ca", "1a", 0, 0, 0], ["La", "1b", 0, 0, 0.5], ["Pt", "2d", "1/3", "2/3", 0.5], ["Pt", "6i", 0.5, 0, 0.1972], ["B", "2c", "1/3", "2/3", 0]], "relaxed_in": "r²SCAN", "starting_structure": "a calculated one, made by putting other elements into a structure from the Materials Project or the Crystallography Open Database and relaxing it with the learned potential PET-OMat"}, "values": {"filled_shells": {"La 5d": {"electrons_per_atom": 2.0, "centre_eV": -3.02, "lower_mark_eV": -5.6, "upper_mark_eV": -0.8}, "La 4f": {"electrons_per_atom": 0.2, "centre_eV": -1.97, "lower_mark_eV": -4.4, "upper_mark_eV": -0.5}, "Pt 5d": {"electrons_per_atom": 9.0, "centre_eV": -3.48, "lower_mark_eV": -6.2, "upper_mark_eV": -1.1}, "B 2p": {"electrons_per_atom": 2.6, "centre_eV": -5.39, "lower_mark_eV": -7.8, "upper_mark_eV": -1.3}}, "states_at_the_fermi_level_per_eV_per_atom": 0.3, "mean_states_per_eV_per_atom_in_ranges_from_the_fermi_level": {"−1.5 to 0 eV": 0.75, "−0.3 to 0 eV": 0.39, "0 to 0.3 eV": 0.22, "0 to 1.5 eV": 0.32}, "shares_at_the_fermi_level_percent": {"Pt 5d": 68, "B 2p": 7, "La 5d": 3, "Ca 3d": 3, "La 4f": 1, "the rest": 19}, "states_at_the_fermi_level_per_eV_per_atom_of_its_element": {"Ca 3d": 0.089, "La 5d": 0.12, "La 4f": 0.027, "Pt 5d": 0.3, "B 2p": 0.13}}, "ground_state": {"method": "r²SCAN", "program": "our DFT code", "energy_above_hull_meV_per_atom": 0, "magnetic_order": "none"}, "notes_on_the_results": {"notes": ["Within 1.5 eV of the Fermi level the density of states, per eV and atom and averaged over about 0.1 eV, is highest (1.25) at −1.10 eV. Within 1.5 eV of the Fermi level it is lowest (0.21) at +0.20 eV."]}, "run_times": {"this_property": ["Our DFT code, r²SCAN single point with density of states, 2 runs (12 atoms, 320 k-points, 1,764-point k-mesh for the density of states): 17 s each on 16 vCPUs (AMD EPYC).", "Of these, the runs added for the analysis of the shells (methods run: r²SCAN) used 4.5 vCPU-minutes.", "Of these, the runs added for the analysis of the Fermi level (methods run: r²SCAN) used 4.5 vCPU-minutes.", "A calculation may also rest on runs that weren't added for it."]}}